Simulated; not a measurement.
{"formula": "CuGaIBr3", "space_group": "P1", "property": "refractive index and optical absorption", "method": {"name": "r²SCAN+rVV10 by independent particles, moved to HSE06's gap, without excitons, local fields, phonons or spin–orbit coupling", "program": "dft", "known_error": "In our tests on 54 crystals with direct gaps over 1.2 eV, it missed the refractive index measured below the gap by 3% on average, while Abbe numbers were about a quarter too high, and absorption near the edge was often only half the measured."}, "notes": ["If p, d or f levels of I form a band edge, spin–orbit coupling mixes them, which can brighten a weak or forbidden transition, though not one that parity forbids, and can shrink the spread between polarisations.", "The onsets share the error of HSE06's gap. In our tests on 80 compounds of Cu or Ag, HSE06 missed the measured gap by 0.35 eV on average, and was usually too narrow.", "The remaining notes are on the crystal's structure and ground state.", "r²SCAN binds monovalent Cu in halides too weakly against divalent Cu and the metal, by 0.3 to 0.5 eV for each Cu atom in our tests against measurement. So it makes the real CuCl, CuBr and CuI unstable, and halides with less Cu too stable.", "r²SCAN+rVV10 puts Cu's and Ag's filled d levels too high, so such a compound's gap is typically 1 to 2 eV too narrow, and can close."], "caution": "Some of these results are doubtful; see the notes after them.", "structure": {"cell": {"a": 5.716, "b": 5.79, "c": 6.689, "alpha": 66.25, "beta": 65.27, "gamma": 90.48}, "sites": [["Cu", "1a", 0, 0, 0], ["Ga", "1a", 0.743, 0.2395, 0.505], ["I", "1a", 0.1403, 0.6149, 0.2464], ["Br", "1a", 0.383, 0.3592, 0.7544], ["Br", "1a", 0.6235, 0.1241, 0.2543], ["Br", "1a", 0.8565, 0.8813, 0.7505]], "relaxed_in": "r²SCAN+rVV10", "starting_structure": "a calculated one from the Open Quantum Materials Database"}, "values": {"refractive_index_at_long_wavelengths": 2.0, "electronic_permittivity": 4.02, "refractive_index_at_589_nm": 2.08, "refractive_index_at_589_nm_by_polarisation": {"at 31° from b": 2.04, "at 32° from c": 2.06, "at 62° from b": 2.12}, "birefringence_at_long_wavelengths": 0.065, "birefringence_at_589_nm": 0.082, "abbe_number": 18, "onset_of_direct_absorption_at_1_per_μm_eV": 3.34, "onset_above_band_gap_eV": 0.09, "onset_of_direct_absorption_at_10_per_μm_eV": 3.74, "direct_absorption_at_589_nm_per_μm": 0, "efficiency_of_an_ideal_solar_cell_0.5_μm_thick_by_direct_absorption_percent": 2.1}, "ground_state": {"method": "r²SCAN+rVV10", "program": "dft", "energy_above_hull_meV_per_atom": 4, "magnetic_order": "none"}, "notes_on_the_results": {"notes": ["Every transition is moved up by 1.15 eV, which makes the least direct gap 3.25 eV, as in HSE06. That is also its band gap.", "The transition across r²SCAN+rVV10's least direct gap, at Γ, is weak: its Kane energy 2|p|²/m is 0.49 eV, as a mean over polarisations. The first transition at that point whose mean Kane energy is 1 eV or more lies 0.09 eV higher.", "Some polarisation reaches 1 per μm at 3.28 eV, and at 3.37 eV all of them do, a spread of 0.09 eV. The first polarisation lies at 44° from b and the last at 37° from a, 88° apart.", "Up to 10 eV, the mean ε₂, smoothed by 0.1 eV, has peaks of 2.1 at 4.0 eV, 4.1 at 5.9 eV and 7.0 at 8.8 eV.", "Spin–orbit coupling, which is left out, narrows the least direct gap by 0.12 eV, and may move the onsets by as much."]}, "run_times": {"this_property": ["HSE06 single point with band energies (6 atoms, 4×4×4 k-mesh, bands at 1 k-point): 15 s on 16 vCPUs (Intel Xeon).", "r²SCAN+rVV10 single point with independent-particle optics (6 atoms, 100 k-points, 68 bands, k·p interpolation between the k-points): 92 s on 4 vCPUs (Intel Xeon).", "r²SCAN+rVV10 single point with independent-particle optics (6 atoms, 100 k-points, 1 k-point for the optics, 12 empty bands): 61 s on 4 vCPUs (Intel Xeon).", "Together these used 14 vCPU-minutes."]}}